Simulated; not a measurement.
{"formula": "Ba2ZnNpO6", "space_group": "Fm-3m", "property": "magnetic ground state among collinear orders", "method": {"name": "r²SCAN", "program": "dft", "known_error": "On compounds of Ce, Yb and the actinides in our tests, it told rightly whether a magnet has a net moment or is an antiferromagnet in 29 of 41, and gave moments to 30 of 43 that have no magnetic order."}, "notes": ["The moments are spins alone, and a site's is that within a sphere whose radius is about 0.4 of its atom's shortest bond.", "The values with spin–orbit coupling rest on a further run, with no atom moved and the spins started along c. All the others leave it out. A small change in an actinide's spin doesn't show that the coupling matters little.", "A partly filled 5f shell has several states in r²SCAN, and a calculation can end in one that is up to 0.1 eV per atom above the lowest, with another gap and another ranking of the magnetic orders.", "The moments on neptunium are the spins alone, without the orbital moment, which opposes the spin and is usually as large or larger. The real moments on neptunium, and their order, may be quite different, or they may vanish.", "r²SCAN puts the filled 5f levels of neptunium too high and the empty ones too low, so the real gap may be much wider than r²SCAN's, as it was by 1.5 to 2 eV in our tests of three dioxides.", "With spin–orbit coupling a gap in r²SCAN is usually too narrow, so it needn't be nearer the real one than the gap without."], "caution": "Some of these results are doubtful; see the notes after them.", "values": {"magnetic_order": "antiferromagnetic", "kind_of_order_is_decided_in_this_method": true, "net_moment_μB_per_formula_unit": 0.0, "site_moments_μB": {"Np": [1.02, -1.02], "O": [0.04, -0.04]}, "with_spin_orbit": {"sizes_of_spin_moments_μB": {"Np": 0.95}}, "without_it_on_the_same_k_points": {"sizes_of_spin_moments_μB": {"Np": 1.02}}, "list_of_orders": [{"order": "the ground state's order (spins opposed in 2/3 of the Np–Np pairs at 5.91 Å)", "energy_meV_per_magnetic_atom": -2.8}, {"order": "spins opposed in half of the Np–Np pairs at 5.91 Å", "energy_meV_per_magnetic_atom": -2.5}, {"order": "parallel spins", "energy_meV_per_magnetic_atom": 0}, {"order": "no moments", "energy_meV_per_magnetic_atom": 648}]}, "structure": {"cell": {"a": 8.359}, "sites": [["Ba", "8c", 0.25, 0.25, 0.25], ["Zn", "4a", 0, 0, 0], ["Np", "4b", 0.5, 0.5, 0.5], ["O", "24e", 0.2531, 0, 0]], "relaxed_in": "r²SCAN", "starting_structure": "a calculated one from the Alexandria database"}, "ground_state": {"method": "r²SCAN", "program": "dft", "energy_above_hull_meV_per_atom": 0}, "notes_on_the_results": {"notes": ["By their coarse meshes of k-points, the list's energies can be several meV off.", "Spins are opposed in 2/3 of the Np–Np pairs at 5.91 Å and in none at 8.36 Å. The spins form alternating (100) layers, 4.2 Å apart.", "This is the lowest state found from four collinear starts. The list's distances and energies, per Np, are from rougher runs with fewer k-points, on the structure relaxed from parallel spins. With the full k-points, and relaxed only where that promised a gain, this state lies 3.3 meV per Np below parallel spins. Relaxing this order promised next to no gain, so its structure is the one to which the parallel start relaxed. In the list, the state at +648 is a metal."]}}